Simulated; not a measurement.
{"formula": "HfSnS3", "space_group": "Pnma", "property": "self-trapping of a carrier as a small polaron", "of": {"carrier": "electron"}, "method": {"name": "r²SCAN+rVV10 supercell at one k-point, searched from several distortions in PBEsol, with the carrier's self-interaction avoided by taking its energy from an orbital of the distorted, neutral cell and its forces from a run with a twentieth of it", "program": "VASP 6.6.1, with our DFT code for the permittivities", "known_error": "In 34 cases in oxides and halides, of which only three were free holes, it agreed with measurement on whether a carrier traps itself."}, "notes": ["A starting distortion around a single atom was calculated for Hf and Sn, and for no other element.", "Only a few of the crystal's bonds and sites were distorted, so a trap elsewhere isn't ruled out.", "The values leave out spin–orbit coupling.", "The remaining notes are on the crystal's structure and ground state.", "The gap in r²SCAN+rVV10 is typically 20 to 30% too narrow, by our tests."], "values": {"trapping_energy_eV": 0.0}, "structure": {"cell": {"a": 9.232, "b": 3.694, "c": 13.888}, "sites": [["Hf", "4c", 0.1604, 0.25, 0.0498], ["Sn", "4c", 0.0439, 0.25, 0.6712], ["S", "4c", 0.0142, 0.25, 0.8933], ["S", "4c", 0.1723, 0.25, 0.4942], ["S", "4c", 0.2691, 0.25, 0.2158]], "relaxed_in": "r²SCAN+rVV10", "starting_structure": "a measured one from the Crystallography Open Database"}, "ground_state": {"method": "r²SCAN+rVV10", "program": "our DFT code", "energy_above_hull_meV_per_atom": 0, "magnetic_order": "none"}, "notes_on_the_results": {"notes": ["The supercell has 60 atoms, and its images lie 9.9 Å apart. In that cell, at one mean-value k-point, away from Γ, VASP relaxed four starting distortions with PBEsol, in which none bound the electron, and then the likeliest of them with r²SCAN+rVV10. In r²SCAN+rVV10, at that k-point, the undistorted cell's lowest empty orbital is 70% on Hf, 17% on Sn and 12% on S, counting only what lies within spheres about the atoms, which would miss much of it if it is s-like.", "No self-trapped electron was found. From the likeliest starting structure it spread too far to count as localised in both functionals, even when the forces that it exerts on the atoms were artificially increased. So the trapping energy is given as 0. A large polaron, wider than the cell, isn't ruled out."]}, "run_times": {"this_property": ["Our DFT code, r²SCAN single point, 2 runs (20 atoms): 7 s (20 k-points) and 30 s (84 k-points) on 4 vCPUs (AMD EPYC).", "Our DFT code, r²SCAN single point with band energies, 2 runs (20 atoms, 20 k-points): 11 s (bands at 20 k-points) and 14 s (bands at 92 k-points) on 16 vCPUs (AMD EPYC).", "Our DFT code, r²SCAN DFPT Γ-point phonons, permittivity and Born charges with their ground state (20 atoms, 60 k-points, further k-points of its own for the field's response): 3.5 min on 16 vCPUs (AMD EPYC).", "pydefect, finite-size charge corrections: 4 s on 4 vCPUs (Intel Xeon)."]}}